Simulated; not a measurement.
{"formula": "FeSO3", "space_group": "Pnma", "property": "electronic permittivity and Born charges", "method": {"name": "HSE06 perturbation theory, with the ions held, on the structure from r²SCAN+U (U = 2.5 eV on Fe), in its magnetic order", "program": "dft", "known_error": "In our tests of HSE06 on 15 magnetic insulators, beside four in which it gave no value or didn't finish, the electronic permittivity was typically 6% from the measured one, and no crystal's mean error was much over 10%, except in two compounds of Eu, whose values were 20 and 51% too high."}, "notes": ["The indices and the reflectance, at normal incidence, hold well below the gap and above the vibrations, and the polarisability is by Clausius and Mossotti's relation. A single permittivity is a mean over directions, and the single index and the reflectance follow from the mean electronic permittivity. The principal indices are listed lowest first, and the birefringence is their spread.", "Tensors have x along a and y in the plane of a and b, and a Born tensor is that of the atom at its site's listed position, with a row for each direction of the field. An element's sites are numbered in the structure's order.", "The structure's stability wasn't tested in HSE06.", "The remaining notes are on the crystal's structure and ground state.", "In our tests on oxides, the gap in r²SCAN with a U missed measured ones by 0.5 eV on average, and was about as often too wide as too narrow.", "r²SCAN+U can choose the wrong magnetic order, or give one to a crystal that really has none."], "caution": "The crystal's structure or ground state is in some doubt; see the notes after the results.", "structure": {"cell": {"a": 6.104, "b": 7.612, "c": 4.868}, "sites": [["Fe", "4a", 0, 0, 0], ["S", "4c", 0.0568, 0.25, 0.4815], ["O", "4c", 0.0813, 0.25, 0.7983], ["O", "8d", 0.1897, 0.0883, 0.3837]], "relaxed_in": "r²SCAN+U (U = 2.5 eV on Fe)", "starting_structure": "a calculated one from the Open Quantum Materials Database"}, "values": {"electronic_permittivity": 3.49, "refractive_index": 1.87, "principal_refractive_indices": [1.794, 1.887, 1.924], "birefringence": 0.13, "reflectance_below_the_gap": 0.092, "electronic_polarisability_Å3_per_formula_unit": 6.13, "electronic_permittivity_tensor": [[3.22, 0, 0], [0, 3.7, 0], [0, 0, 3.56]], "born_charges_e": [{"site": "Fe", "mean": 2.5, "tensor": [[2.62, 0.06, -0.09], [-0.29, 2.46, 0.23], [0.11, -0.34, 2.44]]}, {"site": "S", "mean": 2.73, "tensor": [[1.71, 0, -0.66], [0, 3.4, 0], [-0.46, 0, 3.07]]}, {"site": "O1", "mean": -1.7, "tensor": [[-0.9, 0, 0.41], [0, -1.49, 0], [-0.23, 0, -2.72]]}, {"site": "O2", "mean": -1.76, "tensor": [[-1.72, 0.41, -0.02], [1.05, -2.18, -0.41], [0.24, -0.57, -1.39]]}]}, "ground_state": {"method": "r²SCAN+U", "program": "dft", "energy_above_hull_meV_per_atom": 105, "magnetic_order": "antiferromagnetic"}, "notes_on_the_results": {"notes": ["The remaining notes are on the crystal's structure and ground state.", "Another structure of this formula, a measured one (COD 2106264) in space group R-3, lies 20 meV per atom below the crystal."]}, "run_times": {"this_property": ["HSE06 single point (20 atoms, 12 k-points, spin-polarised): 82 s on 16 vCPUs (AMD EPYC).", "HSE06 DFPT permittivity and Born charges with their ground state (20 atoms, 12 k-points, further k-points of its own for the field's response, spin-polarised): 2.4 min on 16 vCPUs (AMD EPYC).", "Together these used 61 vCPU-minutes."]}}